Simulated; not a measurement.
{"material": "AuCu on InAs(001)", "family": "metallic compounds on III–V and II–VI semiconductors", "design": {"semiconductor": "InAs", "face": "(001)", "contact": "AuCu"}, "name": "AuCu on InAs(001)", "semiconductor": "InAs", "semiconductor_face": "(001)", "contact": "AuCu", "contact_structure": "relaxed from COD 9004223", "contact_space_group": "P4/mmm", "spin": "none, so any magnetic order is left out", "terminating_element": null, "segregated_element": null, "method": "Periodic cells of alternating semiconductor and contact, each with two interfaces and its own orientation of the contact, which takes the strain. The learned potential PET-MAD chose each cell's endings and arrangement. Our DFT code then relaxed all but the semiconductor's middle in r²SCAN (PAW, 480 eV). A barrier joins r²SCAN's Fermi level to the bulk's HSE06 band edges through the electrostatic potential in that middle, with spin–orbit coupling in the valence edge. It and the interface energy are means of the cell's two interfaces. The interface energy is against the bulk semiconductor and the strained contact, whose strain energy is the learned potential's, at the chemical potentials given, which are in the middle of any range that is left free, and against the pure element for any added atoms. That with no reservoir has each cell at the potentials that favour it least, of those that the two crystals allow. A relaxation has settled once its forces are under 0.12 eV/Å and the next step promises under 0.03 eV, or once they are under 0.35 eV/Å and two steps have gained under 0.03 eV.", "check_against_measurements": {"summary": "This method failed its comparison with measurements on such contacts. Against 47 published barriers of cleanly laid contacts on III–V crystals, nearly all pure metals and two on an antimony-covered face, it was 0.30 eV off (root mean square), and 0.19 eV too low on average. The difference between two contacts on one crystal was 0.22 eV off, which is worse than the 0.17 eV of predicting none, though the difference between two semiconductors under one metal did beat that. These compounds, the ordered alloys and interface energies are unchecked. So these values are this method's, and aren't known to be a real contact's.", "properties": {}}, "notes": ["arsenic's chemical potential is against its layers as r²SCAN relaxed them, which lie much further apart than in grey arsenic", "every interface is clean and at 0 K; the search lets the outer 3 to 4 Å of each crystal mix, which for a reactive metal can take up most or all of the contact, as that may be only 11 Å thick", "the search is short and can miss the lowest arrangement, and the barriers have no image lowering or band bending", "the k-mesh is shifted to leave out the zone's centre, so states at a band's very edge aren't sampled; a negative barrier means that the Fermi level lies in the band, and its size is rough", "VASP supplied the band edges' small steps from the k-mesh to the true extrema, and the spin–orbit shift"], "caution": "Some of these results are doubtful; see the notes after them.", "electron_barrier_eV": -0.35, "hole_barrier_eV": 0.6, "hse06_band_gap_eV": 0.25, "interface_energy_J_per_m2": 0.53, "interface_energy_with_no_reservoir_J_per_m2": 0.76, "values_are": "means over the cells", "cells_without_a_result": 0, "barrier_standard_error_eV": 0.07, "barrier_standard_error_is": "from the 0.14 eV by which such a contact's cells usually scatter", "chemical_potentials_against_the_elements_eV": {"In": -0.39, "As": -0.39, "Au": -0.06, "Cu": -0.06}, "cells": [{"contact_face": "(001)", "contact_strains_percent": [5.8, 5.8], "area_angstrom2": 37.3, "formula": "As16Au20Cu16In18", "electron_barrier_eV": -0.37, "hole_barrier_eV": 0.62, "interface_energy_J_per_m2": 0.56, "k_mesh": [4, 4, 1], "largest_force_eV_per_angstrom": 0.087, "relaxation_settled": true, "thickest_mixed_layer_angstrom": 0.0, "contact_atoms": 36, "contact_atoms_over_3.6_angstrom_from_the_semiconductors": 24, "structure_from_the_learned_potential": {"lattice_angstrom": [[4.319, 4.319, 0.0], [-4.319, 4.319, 0.0], [0.012, -4.268, 40.853]], "species": ["Au", "Au", "Au", "Au", "Cu", "Cu", "Cu", "Cu", "Au", "Au", "Au", "Au", "In", "In", "As", "As", "In", "In", "As", "As", "In", "In", "As", "As", "In", "In", "As", "As", "In", "In", "As", "As", "In", "In", "As", "As", "In", "In", "As", "As", "In", "In", "As", "As", "In", "In", "Au", "Au", "Au", "Au", "Cu", "Cu", "Cu", "Cu", "Au", "Au", "Au", "Au", "Cu", "Cu", "Cu", "Cu", "Au", "Au", "Au", "Au", "Cu", "Cu", "Cu", "Cu"], "cartesian_positions_angstrom": [[2.152, 4.298, -16.558], [-2.166, 4.298, -16.556], [-0.005, 2.141, -16.548], [-0.006, 6.459, -16.547], [4.31, 4.301, -14.995], [-0.006, 4.3, -14.993], [2.154, 6.456, -14.978], [-2.165, 6.458, -14.976], [-2.167, 4.298, -13.467], [2.153, 4.299, -13.464], [-0.004, 6.459, -13.346], [-0.005, 2.139, -13.346], [-2.164, 6.463, -11.534], [2.155, 6.463, -11.533], [2.159, 4.305, -9.95], [-2.16, 4.305, -9.949], [-0.001, 4.315, -8.394], [4.316, 4.315, -8.395], [0.001, 2.155, -6.88], [0.001, 6.474, -6.88], [-2.16, 2.16, -5.344], [2.16, 2.16, -5.344], [-2.16, 4.319, -3.818], [2.16, 4.319, -3.818], [4.319, 4.319, -2.29], [0.0, 4.319, -2.29], [0.0, 2.16, -0.764], [0.0, 6.478, -0.764], [-2.16, 2.16, 0.764], [2.16, 2.16, 0.764], [-2.16, 4.319, 2.29], [2.16, 4.319, 2.29], [4.319, 4.319, 3.818], [0.0, 4.319, 3.818], [0.0, 2.16, 5.344], [0.0, 6.478, 5.344], [2.158, 6.484, 6.865], [-2.16, 6.485, 6.865], [-2.159, 4.324, 8.404], [2.16, 4.325, 8.404], [-0.0, 0.008, 9.911], [-0.0, 4.328, 9.911], [-0.004, 2.167, 11.46], [-0.003, 6.486, 11.461], [2.154, 2.184, 13.042], [-2.163, 2.184, 13.042], [2.166, 4.345, 14.858], [-2.153, 4.345, 14.858], [0.0, 6.513, 14.972], [0.0, 2.194, 14.975], [-2.16, 2.184, 16.487], [2.162, 2.185, 16.487], [0.006, 4.354, 16.505], [0.006, 0.032, 16.505], [-2.154, 4.347, 18.059], [2.165, 4.347, 18.06], [0.003, 2.191, 18.066], [0.003, 6.51, 18.068], [2.163, 2.188, 19.621], [0.005, 4.35, 19.623], [0.005, 0.032, 19.623], [-2.155, 2.188, 19.622], [2.165, 4.349, 21.184], [0.005, 6.51, 21.181], [0.006, 2.191, 21.182], [-2.154, 4.349, 21.184], [2.165, 2.19, 22.744], [0.005, 4.351, 22.743], [0.004, 0.032, 22.742], [-2.154, 2.188, 22.743]]}, "structure_relaxed_in_r2scan": {"lattice_angstrom": [[4.319, 4.319, 0.0], [-4.319, 4.319, 0.0], [0.008, -4.267, 41.162]], "species": ["Au", "Au", "Au", "Au", "Cu", "Cu", "Cu", "Cu", "Au", "Au", "Au", "Au", "In", "In", "As", "As", "In", "In", "As", "As", "In", "In", "As", "As", "In", "In", "As", "As", "In", "In", "As", "As", "In", "In", "As", "As", "In", "In", "As", "As", "In", "In", "As", "As", "In", "In", "Au", "Au", "Au", "Au", "Cu", "Cu", "Cu", "Cu", "Au", "Au", "Au", "Au", "Cu", "Cu", "Cu", "Cu", "Au", "Au", "Au", "Au", "Cu", "Cu", "Cu", "Cu"], "cartesian_positions_angstrom": [[2.153, 4.298, -16.6], [-2.166, 4.299, -16.599], [-0.004, 2.143, -16.626], [-0.005, 6.462, -16.626], [4.312, 4.303, -15.014], [-0.006, 4.303, -15.013], [2.156, 6.458, -14.996], [-2.163, 6.46, -14.995], [-2.166, 4.301, -13.467], [2.153, 4.301, -13.466], [-0.004, 6.463, -13.344], [-0.004, 2.144, -13.344], [-2.164, 6.468, -11.484], [2.155, 6.469, -11.484], [2.159, 4.311, -9.893], [-2.159, 4.311, -9.893], [0.0, 4.316, -8.369], [4.318, 4.317, -8.37], [-0.0, 2.157, -6.855], [0.0, 6.476, -6.855], [-2.16, 2.16, -5.344], [2.16, 2.16, -5.344], [-2.16, 4.319, -3.818], [2.16, 4.319, -3.818], [4.319, 4.319, -2.29], [0.0, 4.319, -2.29], [0.0, 2.16, -0.764], [0.0, 6.478, -0.764], [-2.16, 2.16, 0.764], [2.16, 2.16, 0.764], [-2.16, 4.319, 2.29], [2.16, 4.319, 2.29], [4.319, 4.319, 3.818], [0.0, 4.319, 3.818], [0.0, 2.16, 5.344], [0.0, 6.478, 5.344], [2.159, 6.482, 6.85], [-2.16, 6.482, 6.851], [-2.161, 4.323, 8.354], [2.158, 4.324, 8.354], [-0.001, 0.005, 9.858], [-0.001, 4.325, 9.858], [-0.003, 2.165, 11.374], [-0.003, 6.484, 11.374], [2.157, 2.182, 12.958], [-2.162, 2.182, 12.958], [2.159, 4.342, 14.807], [-2.16, 4.342, 14.807], [-0.001, 6.511, 14.923], [-0.001, 2.192, 14.924], [-2.161, 2.182, 16.446], [2.159, 2.182, 16.447], [0.001, 4.354, 16.463], [0.001, 0.034, 16.462], [-2.159, 4.345, 18.059], [2.16, 4.345, 18.06], [0.0, 2.193, 18.035], [0.001, 6.512, 18.037], [2.16, 2.187, 19.673], [0.001, 4.352, 19.673], [0.001, 0.035, 19.673], [-2.158, 2.188, 19.673], [2.161, 4.348, 21.275], [0.002, 6.512, 21.29], [0.002, 2.193, 21.291], [-2.158, 4.348, 21.276], [2.162, 2.19, 22.897], [0.002, 4.354, 22.896], [0.001, 0.035, 22.896], [-2.157, 2.188, 22.896]]}}, {"contact_face": "(001)", "contact_strains_percent": [-0.2, -0.2], "area_angstrom2": 74.6, "formula": "As32Au45Cu36In36", "electron_barrier_eV": -0.34, "hole_barrier_eV": 0.59, "interface_energy_J_per_m2": 0.56, "k_mesh": [4, 4, 1], "largest_force_eV_per_angstrom": 0.041, "relaxation_settled": true, "thickest_mixed_layer_angstrom": 0.0, "contact_atoms": 81, "contact_atoms_over_3.6_angstrom_from_the_semiconductors": 63, "structure_from_the_learned_potential": {"lattice_angstrom": [[8.638, 0.0, 0.0], [0.0, 8.638, 0.0], [-2.186, -0.721, 42.881]], "species": ["Cu", "Cu", "Cu", "Cu", "Cu", "Cu", "Cu", "Cu", "Cu", "Au", "Au", "Au", "Au", "Au", "Au", "Au", "Au", "Au", "In", "In", "In", "In", "As", "As", "As", "As", "In", "In", "In", "In", "As", "As", "As", "As", "In", "In", "In", "In", "As", "As", "As", "As", "In", "In", "In", "In", "As", "As", "As", "As", "In", "In", "In", "In", "As", "As", "As", "As", "In", "In", "In", "In", "As", "As", "As", "As", "In", "In", "In", "In", "As", "As", "As", "As", "In", "In", "In", "In", "As", "As", "As", "As", "In", "In", "In", "In", "Au", "Au", "Au", "Au", "Au", "Au", "Au", "Au", "Au", "Cu", "Cu", "Cu", "Cu", "Cu", "Cu", "Cu", "Cu", "Cu", "Au", "Au", "Au", "Au", "Au", "Au", "Au", "Au", "Au", "Cu", "Cu", "Cu", "Cu", "Cu", "Cu", "Cu", "Cu", "Cu", "Au", "Au", "Au", "Au", "Au", "Au", "Au", "Au", "Au", "Cu", "Cu", "Cu", "Cu", "Cu", "Cu", "Cu", "Cu", "Cu", "Au", "Au", "Au", "Au", "Au", "Au", "Au", "Au", "Au"], "cartesian_positions_angstrom": [[4.319, 3.653, -15.462], [4.317, 0.693, -15.453], [4.317, 6.504, -15.417], [7.229, 6.5, -15.376], [1.406, 6.499, -15.376], [7.28, 0.725, -15.359], [7.285, 3.627, -15.359], [1.356, 0.726, -15.358], [1.35, 3.627, -15.36], [5.714, 2.179, -13.78], [2.92, 2.179, -13.78], [5.73, 5.038, -13.698], [2.906, 5.037, -13.698], [5.734, 7.956, -13.68], [2.904, 7.956, -13.679], [8.638, 7.93, -13.52], [8.638, 5.065, -13.512], [8.635, 2.18, -13.459], [6.904, 6.469, -11.571], [1.731, 6.468, -11.571], [1.722, 2.145, -11.335], [6.909, 2.146, -11.335], [2.126, 4.356, -9.959], [6.513, 4.358, -9.958], [2.126, 8.577, -9.955], [6.514, 8.576, -9.954], [4.317, 4.331, -8.433], [4.318, 8.619, -8.429], [8.638, 4.33, -8.352], [8.638, 8.615, -8.347], [4.32, 6.473, -6.893], [4.32, 2.156, -6.918], [0.001, 6.471, -6.844], [0.001, 2.155, -6.872], [6.478, 2.16, -5.344], [6.478, 6.478, -5.344], [2.16, 2.16, -5.344], [2.16, 6.478, -5.344], [6.478, 4.319, -3.818], [6.478, 0.0, -3.818], [2.16, 4.319, -3.818], [2.16, 0.0, -3.818], [0.0, 0.0, -2.29], [0.0, 4.319, -2.29], [4.319, 0.0, -2.29], [4.319, 4.319, -2.29], [0.0, 2.16, -0.764], [0.0, 6.478, -0.764], [4.319, 2.16, -0.764], [4.319, 6.478, -0.764], [2.16, 6.478, 0.764], [2.16, 2.16, 0.764], [6.478, 6.478, 0.764], [6.478, 2.16, 0.764], [2.16, 0.0, 2.29], [2.16, 4.319, 2.29], [6.478, 0.0, 2.29], [6.478, 4.319, 2.29], [4.319, 4.319, 3.818], [4.319, 0.0, 3.818], [0.0, 4.319, 3.818], [0.0, 0.0, 3.818], [4.319, 6.478, 5.344], [4.319, 2.16, 5.344], [0.0, 6.478, 5.344], [0.0, 2.16, 5.344], [6.478, 2.15, 6.872], [6.478, 6.498, 6.872], [2.158, 2.147, 6.853], [2.158, 6.501, 6.853], [2.158, 4.323, 8.344], [6.478, 4.324, 8.388], [2.159, 0.005, 8.421], [6.48, 0.005, 8.457], [4.295, 4.328, 9.859], [0.02, 4.326, 9.86], [4.302, 0.012, 9.961], [0.018, 0.01, 9.964], [4.261, 6.448, 11.474], [0.042, 6.445, 11.478], [4.264, 2.208, 11.477], [0.044, 2.209, 11.481], [6.468, 6.047, 12.851], [6.472, 2.621, 12.855], [2.151, 6.06, 13.087], [2.153, 2.609, 13.088], [6.454, 4.336, 14.986], [3.568, 4.335, 15.033], [0.701, 4.334, 15.04], [0.676, 1.43, 15.202], [0.676, 7.239, 15.202], [3.596, 7.241, 15.206], [3.596, 1.43, 15.209], [6.455, 7.256, 15.294], [6.454, 1.413, 15.297], [5.002, 5.691, 16.878], [7.903, 5.693, 16.88], [5.002, 2.981, 16.878], [7.905, 2.976, 16.88], [2.134, 5.744, 16.893], [2.132, 2.926, 16.894], [2.132, 0.016, 16.933], [7.934, 0.015, 16.973], [4.977, 0.014, 16.976], [0.699, 1.473, 18.682], [0.699, 7.197, 18.682], [0.703, 4.336, 18.688], [6.454, 1.475, 18.655], [6.454, 7.196, 18.657], [6.453, 4.336, 18.674], [3.57, 1.474, 18.68], [3.569, 7.197, 18.682], [3.564, 4.336, 18.686], [7.888, 0.017, 20.422], [7.89, 5.772, 20.443], [7.89, 2.898, 20.44], [5.016, 0.017, 20.421], [5.014, 5.772, 20.442], [5.014, 2.898, 20.44], [2.134, 0.018, 20.434], [2.134, 5.772, 20.456], [2.134, 2.898, 20.455], [0.695, 1.454, 22.201], [0.695, 7.221, 22.2], [0.695, 4.333, 22.211], [6.452, 1.454, 22.19], [6.452, 7.22, 22.189], [6.453, 4.332, 22.199], [3.573, 1.454, 22.201], [3.573, 7.221, 22.2], [3.573, 4.333, 22.211], [7.888, 0.022, 23.957], [7.888, 5.778, 23.946], [7.889, 2.889, 23.961], [5.016, 0.022, 23.957], [5.015, 5.778, 23.946], [5.015, 2.889, 23.961], [2.133, 0.024, 23.975], [2.133, 5.777, 23.966], [2.133, 2.887, 23.979], [0.674, 1.455, 25.746], [0.676, 7.212, 25.716], [0.676, 4.34, 25.718], [6.452, 1.455, 25.727], [6.452, 7.208, 25.712], [6.452, 4.345, 25.712], [3.592, 1.454, 25.746], [3.591, 7.212, 25.716], [3.591, 4.34, 25.719]]}, "structure_relaxed_in_r2scan": {"lattice_angstrom": [[8.638, 0.0, 0.0], [0.0, 8.638, 0.0], [-2.183, -0.703, 42.915]], "species": ["Cu", "Cu", "Cu", "Cu", "Cu", "Cu", "Cu", "Cu", "Cu", "Au", "Au", "Au", "Au", "Au", "Au", "Au", "Au", "Au", "In", "In", "In", "In", "As", "As", "As", "As", "In", "In", "In", "In", "As", "As", "As", "As", "In", "In", "In", "In", "As", "As", "As", "As", "In", "In", "In", "In", "As", "As", "As", "As", "In", "In", "In", "In", "As", "As", "As", "As", "In", "In", "In", "In", "As", "As", "As", "As", "In", "In", "In", "In", "As", "As", "As", "As", "In", "In", "In", "In", "As", "As", "As", "As", "In", "In", "In", "In", "Au", "Au", "Au", "Au", "Au", "Au", "Au", "Au", "Au", "Cu", "Cu", "Cu", "Cu", "Cu", "Cu", "Cu", "Cu", "Cu", "Au", "Au", "Au", "Au", "Au", "Au", "Au", "Au", "Au", "Cu", "Cu", "Cu", "Cu", "Cu", "Cu", "Cu", "Cu", "Cu", "Au", "Au", "Au", "Au", "Au", "Au", "Au", "Au", "Au", "Cu", "Cu", "Cu", "Cu", "Cu", "Cu", "Cu", "Cu", "Cu", "Au", "Au", "Au", "Au", "Au", "Au", "Au", "Au", "Au"], "cartesian_positions_angstrom": [[4.318, 3.658, -15.46], [4.318, 0.664, -15.464], [4.318, 6.485, -15.419], [7.231, 6.481, -15.378], [1.404, 6.481, -15.378], [7.285, 0.698, -15.359], [7.293, 3.628, -15.352], [1.35, 0.699, -15.36], [1.342, 3.628, -15.353], [5.71, 2.161, -13.786], [2.925, 2.161, -13.786], [5.734, 5.027, -13.682], [2.902, 5.027, -13.682], [5.732, 7.936, -13.681], [2.904, 7.936, -13.681], [8.637, 7.917, -13.521], [8.637, 5.046, -13.503], [8.637, 2.157, -13.495], [6.943, 6.488, -11.586], [1.694, 6.488, -11.586], [1.703, 2.166, -11.362], [6.932, 2.166, -11.363], [2.14, 4.377, -9.953], [6.496, 4.377, -9.953], [2.139, 8.591, -9.95], [6.498, 8.591, -9.95], [4.318, 4.334, -8.432], [4.318, 8.62, -8.432], [8.638, 4.337, -8.385], [8.638, 8.624, -8.379], [4.319, 6.477, -6.871], [4.319, 2.158, -6.899], [-0.0, 6.478, -6.845], [-0.0, 2.163, -6.87], [6.478, 2.16, -5.344], [6.478, 6.478, -5.344], [2.16, 2.16, -5.344], [2.16, 6.478, -5.344], [6.478, 4.319, -3.818], [6.478, 0.0, -3.818], [2.16, 4.319, -3.818], [2.16, 0.0, -3.818], [0.0, 0.0, -2.29], [0.0, 4.319, -2.29], [4.319, 0.0, -2.29], [4.319, 4.319, -2.29], [0.0, 2.16, -0.764], [0.0, 6.478, -0.764], [4.319, 2.16, -0.764], [4.319, 6.478, -0.764], [2.16, 6.478, 0.764], [2.16, 2.16, 0.764], [6.478, 6.478, 0.764], [6.478, 2.16, 0.764], [2.16, 0.0, 2.29], [2.16, 4.319, 2.29], [6.478, 0.0, 2.29], [6.478, 4.319, 2.29], [4.319, 4.319, 3.818], [4.319, 0.0, 3.818], [0.0, 4.319, 3.818], [0.0, 0.0, 3.818], [4.319, 6.478, 5.344], [4.319, 2.16, 5.344], [0.0, 6.478, 5.344], [0.0, 2.16, 5.344], [6.478, 2.146, 6.881], [6.478, 6.492, 6.883], [2.159, 2.144, 6.865], [2.159, 6.494, 6.867], [2.158, 4.317, 8.351], [6.476, 4.318, 8.385], [2.158, 0.001, 8.409], [6.477, 0.001, 8.442], [4.298, 4.317, 9.888], [0.016, 4.316, 9.887], [4.3, 0.0, 9.971], [0.016, 0.0, 9.971], [4.255, 6.447, 11.468], [0.051, 6.446, 11.468], [4.257, 2.187, 11.475], [0.05, 2.188, 11.475], [6.472, 6.02, 12.875], [6.472, 2.669, 12.869], [2.151, 6.05, 13.116], [2.151, 2.644, 13.106], [6.457, 4.337, 15.028], [3.566, 4.336, 15.044], [0.71, 4.336, 15.045], [0.681, 1.427, 15.181], [0.68, 7.242, 15.186], [3.596, 7.244, 15.192], [3.594, 1.426, 15.188], [6.457, 7.262, 15.289], [6.457, 1.405, 15.285], [4.991, 5.689, 16.865], [7.922, 5.691, 16.866], [4.994, 2.98, 16.865], [7.92, 2.977, 16.866], [2.136, 5.751, 16.894], [2.135, 2.923, 16.891], [2.133, 0.016, 16.927], [7.955, 0.017, 16.967], [4.96, 0.017, 16.969], [0.7, 1.474, 18.683], [0.701, 7.198, 18.684], [0.711, 4.334, 18.686], [6.455, 1.478, 18.65], [6.456, 7.195, 18.644], [6.456, 4.335, 18.667], [3.572, 1.474, 18.68], [3.571, 7.198, 18.682], [3.561, 4.334, 18.684], [7.889, 0.013, 20.422], [7.901, 5.77, 20.428], [7.9, 2.906, 20.433], [5.02, 0.013, 20.421], [5.008, 5.77, 20.427], [5.009, 2.906, 20.432], [2.136, 0.018, 20.447], [2.136, 5.769, 20.464], [2.136, 2.9, 20.469], [0.689, 1.455, 22.213], [0.697, 7.22, 22.21], [0.696, 4.334, 22.238], [6.454, 1.462, 22.187], [6.454, 7.213, 22.176], [6.454, 4.335, 22.191], [3.582, 1.455, 22.213], [3.574, 7.22, 22.209], [3.575, 4.334, 22.237], [7.881, 0.023, 23.975], [7.889, 5.787, 23.958], [7.889, 2.883, 23.983], [5.027, 0.023, 23.975], [5.019, 5.787, 23.958], [5.019, 2.883, 23.984], [2.135, 0.034, 23.993], [2.135, 5.786, 23.994], [2.135, 2.869, 24.003], [0.672, 1.457, 25.776], [0.674, 7.219, 25.735], [0.674, 4.34, 25.734], [6.454, 1.457, 25.758], [6.454, 7.207, 25.739], [6.454, 4.345, 25.727], [3.598, 1.456, 25.777], [3.596, 7.219, 25.735], [3.596, 4.34, 25.734]]}}, {"contact_face": "(001)", "contact_strains_percent": [-5.4, -5.4], "area_angstrom2": 37.3, "formula": "As14Au20Cu15In16", "electron_barrier_eV": -0.41, "hole_barrier_eV": 0.66, "interface_energy_J_per_m2": 0.51, "k_mesh": [4, 4, 1], "largest_force_eV_per_angstrom": 0.037, "relaxation_settled": true, "thickest_mixed_layer_angstrom": 0.0, "contact_atoms": 35, "contact_atoms_over_3.6_angstrom_from_the_semiconductors": 25, "structure_from_the_learned_potential": {"lattice_angstrom": [[4.319, 4.319, 0.0], [-4.319, 4.319, 0.0], [0.359, -0.504, 37.489]], "species": ["Cu", "Cu", "Cu", "Cu", "Cu", "Au", "Au", "Au", "Au", "Au", "In", "In", "As", "As", "In", "In", "As", "As", "In", "In", "As", "As", "In", "In", "As", "As", "In", "In", "As", "As", "In", "In", "As", "As", "In", "In", "As", "As", "In", "In", "Au", "Au", "Au", "Au", "Au", "Cu", "Cu", "Cu", "Cu", "Cu", "Au", "Au", "Au", "Au", "Au", "Cu", "Cu", "Cu", "Cu", "Cu", "Au", "Au", "Au", "Au", "Au"], "cartesian_positions_angstrom": [[-2.066, 4.758, -12.669], [1.449, 6.43, -12.622], [-1.255, 7.395, -12.642], [-0.407, 1.316, -12.621], [0.561, 3.893, -12.63], [0.546, 8.212, -10.856], [-0.36, 5.645, -10.834], [1.376, 2.162, -10.754], [-1.215, 3.029, -10.692], [2.24, 4.752, -10.447], [0.25, 4.243, -8.509], [3.974, 4.303, -8.336], [0.009, 2.16, -6.894], [-0.005, 6.412, -6.919], [-2.16, 2.16, -5.344], [2.16, 2.16, -5.344], [-2.16, 4.319, -3.818], [2.16, 4.319, -3.818], [4.319, 4.319, -2.29], [0.0, 4.319, -2.29], [0.0, 2.16, -0.764], [0.0, 6.478, -0.764], [-2.16, 2.16, 0.764], [2.16, 2.16, 0.764], [-2.16, 4.319, 2.29], [2.16, 4.319, 2.29], [4.319, 4.319, 3.818], [0.0, 4.319, 3.818], [0.0, 2.16, 5.344], [0.0, 6.478, 5.344], [2.156, 6.461, 6.862], [-2.158, 6.507, 6.858], [-2.166, 4.328, 8.363], [2.168, 4.321, 8.438], [-0.04, 4.297, 9.891], [-4.275, 4.352, 9.922], [0.003, 6.468, 11.432], [-0.057, 2.178, 11.504], [2.166, 2.535, 12.895], [2.067, 6.218, 13.064], [2.608, 4.253, 15.014], [0.882, 7.71, 15.25], [0.016, 5.118, 15.303], [-0.821, 2.535, 15.373], [-2.571, 5.948, 15.415], [-0.042, 0.734, 17.175], [-0.831, 6.903, 17.176], [1.752, 5.934, 17.181], [0.917, 3.431, 17.197], [-1.697, 4.236, 17.221], [-2.576, 5.976, 19.079], [0.889, 7.7, 19.1], [0.014, 5.12, 19.113], [-0.841, 2.518, 19.103], [2.608, 4.248, 19.121], [0.028, 0.792, 21.018], [-0.843, 6.835, 21.023], [-1.716, 4.254, 21.021], [1.74, 5.988, 21.026], [0.876, 3.381, 21.017], [-2.581, 5.974, 22.933], [0.88, 7.703, 22.959], [0.019, 5.119, 22.947], [-0.842, 2.53, 22.935], [2.608, 4.25, 22.92]]}, "structure_relaxed_in_r2scan": {"lattice_angstrom": [[4.319, 4.319, 0.0], [-4.319, 4.319, 0.0], [0.373, -0.521, 37.458]], "species": ["Cu", "Cu", "Cu", "Cu", "Cu", "Au", "Au", "Au", "Au", "Au", "In", "In", "As", "As", "In", "In", "As", "As", "In", "In", "As", "As", "In", "In", "As", "As", "In", "In", "As", "As", "In", "In", "As", "As", "In", "In", "As", "As", "In", "In", "Au", "Au", "Au", "Au", "Au", "Cu", "Cu", "Cu", "Cu", "Cu", "Au", "Au", "Au", "Au", "Au", "Cu", "Cu", "Cu", "Cu", "Cu", "Au", "Au", "Au", "Au", "Au"], "cartesian_positions_angstrom": [[-2.087, 4.791, -12.67], [1.433, 6.436, -12.625], [-1.258, 7.381, -12.655], [-0.411, 1.329, -12.633], [0.572, 3.892, -12.637], [0.531, 8.218, -10.857], [-0.361, 5.652, -10.837], [1.368, 2.163, -10.74], [-1.217, 3.051, -10.718], [2.243, 4.769, -10.469], [0.285, 4.238, -8.518], [3.916, 4.296, -8.33], [0.009, 2.156, -6.875], [-0.004, 6.408, -6.904], [-2.16, 2.16, -5.344], [2.16, 2.16, -5.344], [-2.16, 4.319, -3.818], [2.16, 4.319, -3.818], [4.319, 4.319, -2.29], [0.0, 4.319, -2.29], [0.0, 2.16, -0.764], [0.0, 6.478, -0.764], [-2.16, 2.16, 0.764], [2.16, 2.16, 0.764], [-2.16, 4.319, 2.29], [2.16, 4.319, 2.29], [4.319, 4.319, 3.818], [0.0, 4.319, 3.818], [0.0, 2.16, 5.344], [0.0, 6.478, 5.344], [2.155, 6.466, 6.869], [-2.157, 6.508, 6.865], [-2.172, 4.332, 8.352], [2.161, 4.326, 8.419], [-0.045, 4.307, 9.893], [-4.285, 4.367, 9.924], [-0.006, 6.485, 11.41], [-0.071, 2.193, 11.495], [2.161, 2.551, 12.899], [2.052, 6.165, 13.076], [2.621, 4.242, 15.037], [0.902, 7.698, 15.28], [0.014, 5.113, 15.304], [-0.813, 2.524, 15.385], [-2.568, 5.947, 15.421], [-0.027, 0.74, 17.193], [-0.824, 6.905, 17.191], [1.744, 5.919, 17.204], [0.913, 3.424, 17.213], [-1.68, 4.235, 17.232], [-2.573, 5.968, 19.094], [0.898, 7.696, 19.109], [0.016, 5.119, 19.123], [-0.837, 2.519, 19.117], [2.613, 4.244, 19.118], [0.02, 0.786, 21.009], [-0.842, 6.847, 21.012], [-1.707, 4.244, 21.013], [1.747, 5.977, 21.021], [0.894, 3.376, 21.003], [-2.579, 5.968, 22.893], [0.889, 7.693, 22.925], [0.021, 5.111, 22.918], [-0.835, 2.531, 22.913], [2.615, 4.247, 22.902]]}}, {"contact_face": "(101)", "contact_strains_percent": [-0.2, -4.6], "area_angstrom2": 74.6, "formula": "As32Au36Cu31In37", "electron_barrier_eV": -0.27, "hole_barrier_eV": 0.52, "interface_energy_J_per_m2": 0.51, "rough_electron_barriers_at_the_semiconductors_upper_and_lower_faces_from_the_field_in_its_middle_eV": [-0.21, -0.33], "k_mesh": [4, 4, 1], "largest_force_eV_per_angstrom": 0.06, "relaxation_settled": true, "thickest_mixed_layer_angstrom": 0.0, "contact_atoms": 67, "contact_atoms_over_3.6_angstrom_from_the_semiconductors": 49, "structure_from_the_learned_potential": {"lattice_angstrom": [[8.638, 0.0, 0.0], [0.0, 8.638, 0.0], [-4.309, 0.531, 40.283]], "species": ["Cu", "Cu", "Cu", "Cu", "Cu", "Cu", "Au", "Au", "Au", "Au", "Au", "Au", "Au", "Au", "Au", "Au", "Au", "Au", "Cu", "In", "In", "In", "In", "In", "As", "As", "As", "As", "In", "In", "In", "In", "As", "As", "As", "As", "In", "In", "In", "In", "As", "As", "As", "As", "In", "In", "In", "In", "As", "As", "As", "As", "In", "In", "In", "In", "As", "As", "As", "As", "In", "In", "In", "In", "As", "As", "As", "As", "In", "In", "In", "In", "As", "As", "As", "As", "In", "In", "In", "In", "As", "As", "As", "As", "In", "In", "In", "In", "Au", "Au", "Au", "Au", "Au", "Au", "Cu", "Cu", "Cu", "Cu", "Cu", "Cu", "Cu", "Cu", "Cu", "Cu", "Cu", "Cu", "Au", "Au", "Au", "Au", "Au", "Au", "Au", "Au", "Au", "Au", "Au", "Au", "Cu", "Cu", "Cu", "Cu", "Cu", "Cu", "Au", "Au", "Au", "Au", "Au", "Au", "Cu", "Cu", "Cu", "Cu", "Cu", "Cu"], "cartesian_positions_angstrom": [[4.314, 6.578, -15.997], [4.313, 2.241, -16.027], [1.367, 2.256, -16.0], [1.367, 6.559, -15.97], [7.261, 2.256, -15.999], [7.261, 6.559, -15.97], [2.826, 8.716, -15.933], [5.804, 8.716, -15.929], [5.772, 4.4, -15.875], [2.858, 4.401, -15.875], [8.635, 8.721, -15.762], [8.634, 4.4, -15.711], [2.838, 2.288, -13.839], [2.841, 6.672, -13.813], [5.787, 6.676, -13.811], [5.787, 2.286, -13.839], [8.633, 2.274, -13.663], [8.634, 6.61, -13.653], [4.31, 0.17, -13.724], [4.32, 4.476, -12.93], [1.657, 2.108, -11.446], [1.638, 6.461, -11.422], [6.993, 6.456, -11.423], [6.971, 2.105, -11.448], [2.114, 4.286, -9.979], [6.527, 4.282, -9.977], [2.112, 8.614, -9.961], [6.527, -0.027, -9.96], [4.318, 4.318, -8.444], [4.318, -0.0, -8.448], [0.001, 4.308, -8.347], [8.638, -0.006, -8.341], [4.32, 6.477, -6.914], [4.32, 2.157, -6.913], [0.001, 6.469, -6.855], [0.001, 2.152, -6.852], [6.478, 2.16, -5.344], [6.478, 6.478, -5.344], [2.16, 2.16, -5.344], [2.16, 6.478, -5.344], [6.478, 4.319, -3.818], [6.478, 0.0, -3.818], [2.16, 4.319, -3.818], [2.16, 0.0, -3.818], [0.0, 0.0, -2.29], [0.0, 4.319, -2.29], [4.319, 0.0, -2.29], [4.319, 4.319, -2.29], [0.0, 2.16, -0.764], [0.0, 6.478, -0.764], [4.319, 2.16, -0.764], [4.319, 6.478, -0.764], [2.16, 6.478, 0.764], [2.16, 2.16, 0.764], [6.478, 6.478, 0.764], [6.478, 2.16, 0.764], [2.16, 0.0, 2.29], [2.16, 4.319, 2.29], [6.478, 0.0, 2.29], [6.478, 4.319, 2.29], [4.319, 4.319, 3.818], [4.319, 0.0, 3.818], [0.0, 4.319, 3.818], [0.0, 0.0, 3.818], [4.319, 6.478, 5.344], [4.319, 2.16, 5.344], [0.0, 6.478, 5.344], [0.0, 2.16, 5.344], [6.474, 2.166, 6.866], [6.474, 6.485, 6.866], [2.162, 2.165, 6.866], [2.162, 6.484, 6.865], [2.179, 4.324, 8.4], [6.458, 8.643, 8.4], [6.458, 4.325, 8.4], [2.179, 8.642, 8.4], [8.637, 4.332, 9.87], [8.637, 0.009, 9.871], [4.318, 4.329, 9.952], [4.318, 0.008, 9.952], [8.634, 6.488, 11.417], [-0.003, 2.17, 11.411], [4.316, 2.168, 11.512], [4.315, 6.486, 11.514], [2.105, 6.489, 13.014], [2.102, 2.173, 13.008], [6.523, 6.49, 13.014], [6.527, 2.174, 13.008], [7.183, 0.011, 14.793], [1.459, 0.01, 14.795], [1.459, 4.33, 14.799], [7.183, 4.331, 14.797], [4.32, 0.006, 14.937], [4.32, 4.331, 14.943], [0.0, 2.169, 15.38], [0.0, 6.489, 15.399], [2.885, 6.488, 15.499], [2.889, 2.168, 15.484], [5.752, 2.168, 15.485], [5.756, 6.488, 15.5], [0.001, -0.002, 17.099], [0.002, 4.322, 17.104], [2.87, -0.001, 17.225], [5.772, -0.001, 17.226], [2.87, 4.321, 17.233], [5.771, 4.321, 17.234], [1.421, 6.479, 17.68], [7.222, 2.162, 17.659], [7.222, 6.478, 17.68], [1.42, 2.162, 17.659], [4.321, 6.481, 17.692], [4.321, 2.163, 17.672], [1.437, 0.02, 19.648], [1.438, 4.341, 19.664], [7.208, 0.02, 19.648], [7.208, 4.341, 19.663], [4.322, 0.024, 19.683], [4.322, 4.347, 19.692], [0.003, 6.495, 19.957], [0.003, 2.174, 19.925], [5.777, 6.495, 19.922], [5.774, 2.175, 19.89], [2.867, 6.495, 19.922], [2.87, 2.174, 19.89], [1.457, 6.833, 22.125], [1.458, 2.514, 22.091], [7.19, 6.834, 22.125], [7.189, 2.514, 22.09], [4.324, 6.817, 22.086], [4.323, 2.5, 22.058], [0.003, 4.67, 22.017], [0.004, 0.349, 21.988], [5.75, 4.665, 22.054], [5.751, 0.343, 22.018], [2.895, 4.664, 22.054], [2.893, 0.343, 22.019]]}, "structure_relaxed_in_r2scan": {"lattice_angstrom": [[8.638, 0.0, 0.0], [0.0, 8.638, 0.0], [-4.312, 0.641, 40.362]], "species": ["Cu", "Cu", "Cu", "Cu", "Cu", "Cu", "Au", "Au", "Au", "Au", "Au", "Au", "Au", "Au", "Au", "Au", "Au", "Au", "Cu", "In", "In", "In", "In", "In", "As", "As", "As", "As", "In", "In", "In", "In", "As", "As", "As", "As", "In", "In", "In", "In", "As", "As", "As", "As", "In", "In", "In", "In", "As", "As", "As", "As", "In", "In", "In", "In", "As", "As", "As", "As", "In", "In", "In", "In", "As", "As", "As", "As", "In", "In", "In", "In", "As", "As", "As", "As", "In", "In", "In", "In", "As", "As", "As", "As", "In", "In", "In", "In", "Au", "Au", "Au", "Au", "Au", "Au", "Cu", "Cu", "Cu", "Cu", "Cu", "Cu", "Cu", "Cu", "Cu", "Cu", "Cu", "Cu", "Au", "Au", "Au", "Au", "Au", "Au", "Au", "Au", "Au", "Au", "Au", "Au", "Cu", "Cu", "Cu", "Cu", "Cu", "Cu", "Au", "Au", "Au", "Au", "Au", "Au", "Cu", "Cu", "Cu", "Cu", "Cu", "Cu"], "cartesian_positions_angstrom": [[4.317, 6.569, -16.049], [4.316, 2.22, -16.066], [1.369, 2.247, -15.991], [1.368, 6.548, -15.968], [7.263, 2.247, -15.99], [7.264, 6.549, -15.968], [2.828, 8.696, -15.977], [5.804, 8.696, -15.975], [5.766, 4.385, -15.923], [2.866, 4.385, -15.924], [8.635, 8.714, -15.719], [8.635, 4.391, -15.688], [2.879, 2.312, -13.849], [2.879, 6.618, -13.827], [5.753, 6.619, -13.826], [5.753, 2.312, -13.848], [8.635, 2.256, -13.665], [8.635, 6.546, -13.663], [4.315, 0.151, -13.78], [4.317, 4.475, -12.722], [1.638, 2.139, -11.46], [1.621, 6.493, -11.442], [7.012, 6.491, -11.441], [6.995, 2.139, -11.46], [2.112, 4.315, -9.961], [6.527, 4.313, -9.959], [2.124, 8.642, -9.955], [6.512, 0.002, -9.954], [4.318, 4.325, -8.449], [4.318, 0.007, -8.451], [0.001, 4.315, -8.349], [8.638, 0.007, -8.37], [4.319, 6.484, -6.901], [4.319, 2.164, -6.899], [0.0, 6.485, -6.851], [0.0, 2.155, -6.842], [6.478, 2.16, -5.344], [6.478, 6.478, -5.344], [2.16, 2.16, -5.344], [2.16, 6.478, -5.344], [6.478, 4.319, -3.818], [6.478, 0.0, -3.818], [2.16, 4.319, -3.818], [2.16, 0.0, -3.818], [0.0, 0.0, -2.29], [0.0, 4.319, -2.29], [4.319, 0.0, -2.29], [4.319, 4.319, -2.29], [0.0, 2.16, -0.764], [0.0, 6.478, -0.764], [4.319, 2.16, -0.764], [4.319, 6.478, -0.764], [2.16, 6.478, 0.764], [2.16, 2.16, 0.764], [6.478, 6.478, 0.764], [6.478, 2.16, 0.764], [2.16, 0.0, 2.29], [2.16, 4.319, 2.29], [6.478, 0.0, 2.29], [6.478, 4.319, 2.29], [4.319, 4.319, 3.818], [4.319, 0.0, 3.818], [0.0, 4.319, 3.818], [0.0, 0.0, 3.818], [4.319, 6.478, 5.344], [4.319, 2.16, 5.344], [0.0, 6.478, 5.344], [0.0, 2.16, 5.344], [6.475, 2.165, 6.872], [6.474, 6.484, 6.872], [2.163, 2.165, 6.872], [2.163, 6.484, 6.872], [2.181, 4.325, 8.389], [6.458, 8.644, 8.388], [6.457, 4.325, 8.389], [2.18, 8.644, 8.388], [8.638, 4.329, 9.874], [8.638, 0.004, 9.874], [4.319, 4.33, 9.962], [4.319, 0.011, 9.958], [8.638, 6.486, 11.399], [0.0, 2.166, 11.391], [4.32, 2.17, 11.504], [4.319, 6.492, 11.5], [2.105, 6.479, 13.025], [2.099, 2.167, 13.019], [6.533, 6.479, 13.024], [6.54, 2.168, 13.019], [7.176, 0.005, 14.779], [1.469, 0.005, 14.78], [1.468, 4.321, 14.776], [7.176, 4.321, 14.775], [4.323, -0.006, 14.957], [4.323, 4.325, 14.929], [0.003, 2.159, 15.399], [0.003, 6.482, 15.41], [2.86, 6.474, 15.524], [2.872, 2.159, 15.514], [5.773, 2.159, 15.514], [5.786, 6.474, 15.525], [0.003, -0.011, 17.078], [0.003, 4.314, 17.079], [2.871, -0.009, 17.223], [5.774, -0.009, 17.224], [2.877, 4.31, 17.213], [5.769, 4.31, 17.213], [1.419, 6.466, 17.718], [7.227, 2.152, 17.703], [7.226, 6.466, 17.718], [1.418, 2.152, 17.703], [4.323, 6.476, 17.699], [4.323, 2.15, 17.697], [1.446, 0.001, 19.629], [1.45, 4.319, 19.639], [7.201, 0.001, 19.63], [7.197, 4.319, 19.639], [4.323, 0.004, 19.701], [4.323, 4.329, 19.689], [0.004, 6.477, 19.997], [0.004, 2.162, 19.977], [5.766, 6.477, 19.964], [5.764, 2.156, 19.944], [2.88, 6.477, 19.964], [2.882, 2.156, 19.944], [1.457, 6.863, 22.16], [1.458, 2.542, 22.14], [7.19, 6.863, 22.16], [7.189, 2.542, 22.14], [4.323, 6.834, 22.151], [4.324, 2.519, 22.129], [0.005, 4.695, 21.987], [0.005, 0.373, 21.958], [5.756, 4.685, 22.067], [5.755, 0.365, 22.03], [2.891, 4.685, 22.067], [2.892, 0.365, 22.031]]}}], "notes_on_the_results": {"notes": ["at electron barriers under 0.11 eV the Fermi level is inside r²SCAN's own conduction band, whose electrons may hold the barrier up", "the search could add or remove atoms at the chemical potentials given, as if from a reservoir, and the interface energy includes what that gained; had the two crystals been their only source, with pure elements left over, the same cells would give 0.76 J/m², or less if those elements reacted in turn"]}, "run_times": ["structure search with the learned potential PET-MAD, 4 runs (65 to 149 atoms): 289 to 885 s each on 16 vCPUs (AMD EPYC).", "r²SCAN relaxation in our DFT code, 4 runs (65 to 149 atoms): 53 to 379 s each on 16 vCPUs (AMD EPYC, Intel Xeon).", "r²SCAN single point in our DFT code (70 atoms): 151 s on 16 vCPUs (AMD EPYC).", "r²SCAN single point in our DFT code, 2 runs (136 to 149 atoms): 218 to 330 s each on 60 vCPUs (AMD EPYC, Intel Xeon).", "r²SCAN single point in our DFT code (65 atoms): 160 s on 16 vCPUs (Intel Xeon)."]}